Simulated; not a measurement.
{"formula": "Sr2Ti6O11N2", "space_group": "Cm", "property": "band gap", "method": {"name": "HSE06, without phonons or spin–orbit coupling, but for the values that name the coupling", "program": "dft", "known_error": "In our tests on 25 oxides of early transition metals to which it gave 2 to 4 eV, HSE06 missed the measured gap, mostly an edge of absorption, by 0.4 eV on average, and was usually too wide."}, "caution": "The crystal's structure or ground state is in some doubt; see the notes after the results.", "structure": {"cell": {"a": 14.854, "b": 3.848, "c": 9.23, "beta": 99.22}, "sites": [["Sr", "2a", 0, 0, 0], ["Sr", "2a", 0.0907, 0, 0.5389], ["Ti", "2a", 0.3032, 0, 0.9863], ["Ti", "2a", 0.3841, 0, 0.3098], ["Ti", "2a", 0.4256, 0, 0.6696], ["Ti", "2a", 0.6668, 0, 0.8524], ["Ti", "2a", 0.7202, 0, 0.1931], ["Ti", "2a", 0.7804, 0, 0.521], ["O", "2a", 0.3052, 0, 0.5201], ["O", "2a", 0.3957, 0, 0.8561], ["O", "2a", 0.4357, 0, 0.1494], ["O", "2a", 0.479, 0, 0.4711], ["O", "2a", 0.5484, 0, 0.749], ["O", "2a", 0.619, 0, 0.0438], ["O", "2a", 0.6752, 0, 0.3689], ["O", "2a", 0.7074, 0, 0.6548], ["O", "2a", 0.7969, 0, -0.0051], ["O", "2a", 0.8509, 0, 0.3321], ["O", "2a", 0.9069, 0, 0.6442], ["N", "2a", 0.1901, 0, 0.8611], ["N", "2a", 0.256, 0, 0.1792]], "relaxed_in": "r²SCAN", "starting_structure": "a calculated one from the Materials Project"}, "values": {"band_gap_eV": 3.09, "gap_type": "direct", "valence_top_at": "Γ", "conduction_bottom_at": "Γ", "least_direct_gap_eV": 3.09, "band_gap_with_spin_orbit_eV": 3.09}, "ground_state": {"method": "r²SCAN", "program": "dft", "energy_above_hull_meV_per_atom": 38, "band_gap_eV": 2.18, "magnetic_order": "none"}, "notes_on_the_results": {"notes": ["Spin–orbit coupling doesn't change the gap in r²SCAN on this structure, and so is taken not to change HSE06's.", "The remaining notes are on the crystal's structure and ground state.", "Learned potentials relaxed some other structures of this formula and put them higher, and DFT didn't calculate them, so one may still be lower."]}, "run_times": {"this_property": ["HSE06 single point with band energies (21 atoms, 48 k-points, bands at 1 k-point): 30 s on 16 vCPUs (AMD EPYC).", "r²SCAN+SOC single point with band energies (21 atoms, 48 k-points, with a search for the band edges over many further k-points): 80 s on 16 vCPUs (AMD EPYC).", "Together these used 29 vCPU-minutes.", "Of these, the runs added for a study of the band edges with spin–orbit coupling (methods run: r²SCAN+SOC) used 21 vCPU-minutes.", "A calculation may also rest on runs that weren't added for it."]}}